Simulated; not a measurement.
{"formula": "AgIrS2", "space_group": "P2/c", "property": "effective masses", "method": {"name": "r²SCAN without spin–orbit coupling or phonons, as the bare bands' conductivity masses, averaged over each edge's carriers at 300 K", "program": "The DFT code and BoltzTraP2 26.3.1"}, "notes": ["A carrier's mass is the harmonic mean over directions.", "The distance to the next band is the least at one k-point, among the states within 0.1 eV of the edge.", "Spin–orbit coupling on its heavy atoms can change the masses markedly.", "Coordinates of k are in the reciprocal axes of the conventional cell.", "The remaining notes are on the crystal's structure and ground state.", "r²SCAN puts Cu's and Ag's filled d levels too high, so such a compound's gap is typically 0.6 to 1.1 eV too narrow, and can close."], "caution": "Some of these results are doubtful; see the notes after them.", "structure": {"cell": {"a": 6.953, "b": 3.572, "c": 6.21, "beta": 99.47}, "sites": [["Ag", "2a", 0, 0, 0], ["Ir", "2f", 0.5, 0.2482, 0.25], ["S", "4g", 0.3282, 0.2426, 0.5504]], "relaxed_in": "r²SCAN", "starting_structure": "a calculated one from the Alexandria database"}, "values": {"electron_mass_mₑ": 0.35, "electron_masses_by_direction_mₑ": {"at 19° from c": 0.28, "at 19° from the normal to the bc plane": 0.35, "along b": 0.46}, "electron_density_of_states_mass_mₑ": 0.7, "effective_density_of_conduction_states_at_300_K_per_cm3": 1.5e+19, "conduction_bottom_at": "near k = (0.41, 0, 0.4)", "distance_to_the_next_conduction_band_eV": 0.31, "hole_mass_mₑ": 0.5, "hole_masses_by_direction_mₑ": {"at 18° from [10−1]": 0.25, "at 11° from [101]": 0.86, "along b": 1.2}, "hole_density_of_states_mass_mₑ": 0.62, "effective_density_of_valence_states_at_300_K_per_cm3": 1.2e+19, "valence_top_at": "zone-boundary point k = (0, 0.5, 0)", "distance_to_the_next_valence_band_eV": 0.55}, "ground_state": {"method": "r²SCAN", "program": "dft", "energy_above_hull_meV_per_atom": 32, "magnetic_order": "none"}, "notes_on_the_results": {"notes": ["The gap of these bands, 0.83 eV, is well under HSE06's with spin–orbit coupling, 1.64, so a light band's mass is probably too light.", "The remaining notes are on the crystal's structure and ground state.", "The crystal lies 32 meV per atom above another structure of this formula, one from Alexandria in space group P2_1/m."], "on_the_method": {"known_error": "These bands' gap is far from HSE06's, which our tests don't cover, and a light band's mass can then be off by a factor of two or more."}}, "run_times": {"this_property": ["r²SCAN single point with band energies, 2 runs (8 atoms, 150 k-points): 12 s (bands at 1 k-point) and 15 s (bands at 99 k-points) on 4 vCPUs (Intel Xeon).", "r²SCAN single point with band energies, 4 runs (8 atoms, 150 k-points): from 10 s (bands at 291 k-points) to 27 s (bands at 320 k-points) on 16 vCPUs (Intel Xeon), summing to 59 s.", "BoltzTraP2, band interpolation and Boltzmann transport (8 atoms, 4 bands, 612 irreducible k-points): 6 s on 4 vCPUs (Intel Xeon).", "Together these used 18 vCPU-minutes."]}}